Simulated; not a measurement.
{"formula": "La6IrIn3", "space_group": "Pnnm", "property": "electric field gradients and quadrupole couplings", "method": {"name": "r²SCAN", "program": "dft", "known_error": "These runs use's own PAW data, which differ from the ground state's."}, "notes": ["The gradients are for atoms at rest. Vzz is the tensor's principal value of largest size. A coupling is the size of eQVzz/h, for the isotope's tabulated quadrupole moment Q (Stone, IAEA, INDC(NDS)-0833, 2021). A site's number counts its element's sites in the structure's order.", "Spin–orbit coupling is left out, which can move the gradients at and beside Ir and In. In our tests it moved some heavy elements' by next to nothing, and Bi's in Bi₂Se₃ by over half."], "structure": {"cell": {"a": 9.432, "b": 11.824, "c": 5.658}, "sites": [["La", "4g", 0.0087, 0.235, 0], ["La", "4g", 0.3066, 0.9414, 0], ["La", "4g", 0.3482, 0.5666, 0], ["Ir", "2a", 0, 0, 0], ["In", "2c", 0, 0.5, 0], ["In", "4g", 0.3465, 0.2418, 0]], "relaxed_in": "r²SCAN", "starting_structure": "a calculated one from the Alexandria database"}, "values": {"sites": {"La1": {"Vzz_1e21_V_per_m2": -4.09, "asymmetry": 0.59, "isotope": "139La", "quadrupole_coupling_size_MHz": 20.4, "highest_NQR_line_MHz": 4.21}, "La2": {"Vzz_1e21_V_per_m2": -4.4, "asymmetry": 0.34, "isotope": "139La", "quadrupole_coupling_size_MHz": 21.9, "highest_NQR_line_MHz": 4.64}, "La3": {"Vzz_1e21_V_per_m2": 3.17, "asymmetry": 0.15, "isotope": "139La", "quadrupole_coupling_size_MHz": 15.8, "highest_NQR_line_MHz": 3.38}, "Ir": {"Vzz_1e21_V_per_m2": -39.8, "asymmetry": 0.39, "Vzz_axis": "along c", "isotope": "191Ir", "quadrupole_coupling_size_MHz": 786, "highest_NQR_line_MHz": 403}, "In1": {"Vzz_1e21_V_per_m2": 12.4, "asymmetry": 0.38, "isotope": "115In", "quadrupole_coupling_size_MHz": 231, "highest_NQR_line_MHz": 38.1}, "In2": {"Vzz_1e21_V_per_m2": 7.58, "asymmetry": 0.54, "isotope": "115In", "quadrupole_coupling_size_MHz": 141, "highest_NQR_line_MHz": 23.0}}}, "ground_state": {"method": "r²SCAN", "program": "dft", "energy_above_hull_meV_per_atom": 73, "magnetic_order": "none"}, "notes_on_the_results": {"notes": ["By Löwdin's projections in the DFT code, Ir's d orbitals hold 8.02 electrons, and dxy + dx²−y² − (dxz + dyz)/2 − dz² is −0.05, with z along the axis of Vzz. These counts move charge from anions to cations, so they compare only between sites with like neighbours, and to about 0.03 electron. A positive imbalance makes Vzz more positive, but uneven p orbitals, which aren't counted, often outweigh it.", "The gradient at Ir is less sure than the known error says.", "At La1, La2, La3, In1 and In2, a coarser mesh of k-points may change the gradient by up to a quarter, or by 0.04 × 10²¹ V/m² where it is small.", "The remaining notes are on the crystal's structure and ground state.", "The crystal's relaxation began in space group P2_1/c with 20 atoms in the primitive cell, and ended within 0.03 Å of the higher symmetry of space group Pnnm."]}, "run_times": {"this_property": ["r²SCAN single point with electric field gradients (20 atoms, 324 k-points): 51 s on 16 vCPUs (Intel Xeon).", "r²SCAN single point with electric field gradients on a coarser k-mesh as a check (20 atoms, 144 k-points): 98 s on 4 vCPUs (Intel Xeon).", "r²SCAN single point (20 atoms, 144 k-points): 1.9 min on 16 vCPUs (Intel Xeon).", "Together these used 50 vCPU-minutes."]}}